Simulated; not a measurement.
{"formula": "CdZn4Se4S", "space_group": "Imm2", "property": "point defect", "of": {"defect": "Cd vacancy"}, "method": {"name": "HSE06 supercell at one k-point, with the atoms held where r²SCAN left them after a search in PBEsol, and corrected for its size", "program": "VASP 6.6.1, with our DFT code for the band gap and the permittivities, and pydefect 0.10.1 for the correction", "known_error": "This sort of defect wasn't checked systematically, but donors' levels deeper than 0.1 eV were 0.3 eV from measured ones on average, and anion vacancies' 0.5 eV; it binds localised holes less deeply than our study in r²SCAN, by up to 2 eV in the widest gaps."}, "notes": ["At a charge of 0 or above, the vacancy's holes can bond the anions around it in many ways. So further starting structures brought those anions together, or moved one towards the empty site. The most promising new structures, if any, were also relaxed in r²SCAN, and count where it finds them clearly lower. A still lower one isn't ruled out.", "The remaining notes are on the crystal's structure and ground state.", "The gap in r²SCAN is typically 20 to 30% too narrow, by our tests."], "caution": "Some of these results are doubtful; see the notes after them.", "structure": {"cell": {"a": 4.03, "b": 20.11, "c": 5.722}, "sites": [["Cd", "2a", 0, 0, 0], ["Zn", "4d", 0, 0.203, 0.0213], ["Zn", "4d", 0, 0.4007, 0.0198], ["Se", "4d", 0, 0.105, 0.2758], ["Se", "4d", 0, 0.3016, 0.2743], ["S", "2b", 0, 0.5, 0.2309]], "relaxed_in": "r²SCAN", "starting_structure": "a calculated one from the Materials Project"}, "values": {"host_band_gap_eV": 2.3, "stable_charges": [2, 0, -2], "further_charges_may_be_stable": true, "transition_levels": [{"charges": "+2/0", "above_valence_band_eV": 0.41, "below_conduction_band_eV": 1.89}, {"charges": "0/-2", "above_valence_band_eV": 0.79, "below_conduction_band_eV": 1.51}]}, "ground_state": {"method": "r²SCAN", "program": "our DFT code", "energy_above_hull_meV_per_atom": 13, "magnetic_order": "none"}, "notes_on_the_results": {"notes": ["Charges from +4 to −2 were calculated, in a supercell of 50 atoms whose images lie 9.9 Å apart. There, at one mean-value k-point, away from Γ, VASP relaxed 33 defect structures with PBEsol, and then, with r²SCAN, the best at each charge that the defect held. A relaxation stops, often at its first step in the second functional, once it is predicted to gain under 4 meV more in the first or 8 meV in the second, and that gain is counted. One that runs out of steps may have up to 50 meV left. The size correction (after Kumagai and Oba) uses a static permittivity of 9.5.", "VASP then ran HSE06 on four of the defect's structures and on the perfect cell, with the atoms held. Those are the states that were stable in r²SCAN or might become so, and the hybrid hasn't tested any other charge. The valence-band top is the perfect cell's highest level, moved by r²SCAN's step from its k-point to the true top, and the gap of 2.3 eV is HSE06's by our DFT code.", "As the Fermi level rises through the gap, the defect's charge goes from +2 to 0, then −2. (+2/0) lies 0.41 eV above the valence-band top and 1.89 eV below the conduction-band bottom. It takes more than one electron at once, and there the charge +1 lies at most 0.41 eV higher (which is what a free hole adds to the charge of 0), so the size of any negative U isn't known. (0/−2) lies 0.79 eV above the valence-band top and 1.51 eV below the conduction-band bottom. It takes more than one electron at once, but there the charge −1 lies 0.03 eV higher, so near that a negative U isn't shown.", "Counting from the valence-band top, the study from r²SCAN's energies, in the same gap, has (+2/−1) unsettled at 0.34 eV; (−1/−2) at 1.02 eV. That study's energy at a charge of −1 isn't plain r²SCAN's, whose self-interaction tends to spread a carrier. The trapped hole's energy is taken from its orbital, as calculated in the same structure without that carrier.", "At a charge of −2, its 2 nearest S (at first 2.54 Å away) move about 0.2 Å inwards, and its 2 nearest Se (at first 2.64 Å away) move about 0.25 Å inwards. At a charge of 0, its 2 nearest S (at first 2.54 Å away) move about 0.2 Å inwards, and its 2 nearest Se (at first 2.64 Å away) move about 0.6 Å inwards, and two Se have formed a bond of 2.43 Å. At a charge of +2, one Se atom nearby moves 3.2 Å, into the empty site, and then has 2 S at 2.42 Å and 1 Se at 2.65 Å.", "With self-interaction taken out, the study in r²SCAN traps a hole 1.02 eV from the valence-band top, at a charge of −1. Methods can differ by half an eV or more on such a carrier, even on one structure.", "At a charge of +2 it has in effect become Se on Cd's site beside a vacancy of Se. No barrier to that change was calculated, so a plain vacancy may persist, with other levels. Only the nearest neighbours are listed, so longer bonds may be left out."]}, "run_times": {"this_property": ["Our DFT code, r²SCAN single point (10 atoms, 40 k-points): 6 s on 4 vCPUs (AMD EPYC 9R45).", "Our DFT code, HSE06 single point (10 atoms, 48 k-points): 54 s on 16 vCPUs (Intel Xeon).", "Our DFT code, r²SCAN single point with band energies (10 atoms, 100 k-points, bands at 4 k-points): 33 s on 4 vCPUs (Intel Xeon Platinum 8259CL).", "Our DFT code, r²SCAN DFPT Γ-point phonons, permittivity and Born charges with their ground state (10 atoms, 60 k-points, 405-point k-mesh for the density and further k-points of its own for the field's response): 6.5 min on 4 vCPUs (Intel Xeon 6975P-C).", "pydefect, finite-size charge corrections, 40 runs: 2 to 4 s each on 4 vCPUs (AMD EPYC), summing to 98 s.", "Its runs, timed or not, include those on the perfect crystal, and the semilocal search for the defect's structures."]}}